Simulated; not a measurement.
{"formula": "GaAlO3", "space_group": "C2/m", "property": "core-level binding energy in X-ray photoemission", "of": {"line": "Ga 2p3/2"}, "method": {"name": "HSE06 without the valence electrons' spin–orbit coupling, with a core electron taken out of one atom in a supercell of 60 atoms, and the valence electrons relaxed (ΔSCF)", "program": "dft", "known_error": "In our tests without moments, this calculation in HSE06 put 15 measured lines of elements past Ti too low by 0.4 to 2.8 eV, so only differences between one element's crystals should be set against measurements."}, "notes": ["The hole leaves the supercell charged. The DFT code adds 0.73 eV for its periodic images, with the electrons' permittivity of 3.3 to 3.4 that it gives in r²SCAN.", "Counted from the valence band's top, an energy tells as much of that top as of the atom's charge, and a spectrum that is counted from the Fermi level would lie higher.", "The energies are the calculation's own, with no measured line to set their scale. In the supercell, the DFT code's search for a lower state of the electrons was off. Satellites, vibrations and surfaces are left out.", "The remaining notes are on the crystal's structure and ground state.", "The gap in r²SCAN is typically 20 to 30% too narrow, by our tests."], "structure": {"cell": {"a": 12.003, "b": 2.954, "c": 5.724, "beta": 104.26}, "sites": [["Ga", "4i", 0.0915, 0, 0.2969], ["Al", "4i", 0.3399, 0, 0.1816], ["O", "4i", 0.1651, 0, 0.6174], ["O", "4i", 0.1751, 0, 0.0611], ["O", "4i", 0.4988, 0, 0.2409]], "relaxed_in": "r²SCAN", "starting_structure": "an ordered model of a disordered alloy, made by putting other elements into a structure from the Materials Project or the Crystallography Open Database and relaxing it with the learned potential PET-OMat"}, "values": {"binding_energy_from_the_valence_band_top_eV": 1112.22, "counted_from": "the valence band's top"}, "ground_state": {"method": "r²SCAN", "program": "dft", "energy_above_hull_meV_per_atom": 2, "magnetic_order": "none"}, "notes_on_the_results": {"notes": ["The same calculation in plain r²SCAN gives 1118.46 eV. Part of that difference is the core's own, and alike in all of the element's crystals."]}, "run_times": {"this_property": ["HSE06 single point (10 atoms, 36 k-points): 7 s on 16 vCPUs (AMD EPYC).", "r²SCAN DFPT permittivity and Born charges with their ground state (10 atoms, 96 k-points, 96-point k-mesh for the density and further k-points of its own for the field's response): 9 s on 16 vCPUs (AMD EPYC).", "pydefect, image-charge correction: 1 s on 4 vCPUs (Intel Xeon).", "HSE06 ΔSCF core-level binding energy from a ground state and a spin-polarised core-hole run (60 atoms, 9 k-points): 9.0 min on 16 vCPUs (AMD EPYC).", "r²SCAN single point (10 atoms, 54 k-points): 6 s on 4 vCPUs (AMD EPYC).", "r²SCAN ΔSCF core-level binding energy from a ground state and a spin-polarised core-hole run (60 atoms, 9 k-points): 41 s on 16 vCPUs (AMD EPYC).", "Together these used 2.7 vCPU-hours."]}}